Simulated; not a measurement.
{"what": "The passage of one V atom through monolayer 1H-MoS₂ with two neighbouring S vacancies in the upper face.", "series": ["Metals through monolayer 1H-MoS₂ with two neighbouring S vacancies in the upper face (the metal changes)", "V through openings in monolayer 1H-MoS₂ (the opening changes)"], "method": "Plane-wave PAW DFT in our DFT code, with a smooth cutoff about 450 eV, Gaussian smearing of 0.01 eV, a dipole correction and a search for lower electronic states at each minimum and top. Structures, and every value that names no other method, are from r²SCAN+rVV10 on Γ alone, at its own lattice constant. The values of HSE06+rVV10, rev-vdW-DF2, RPBE are single points at those structures, and not their own minima or saddles. HSE06's rVV10 has our DFT code's own fitted damping. RPBE has no dispersion. Each value under energies includes the change that r²SCAN+rVV10 gave on a Γ-centred 3×3 k-mesh. The periodic cell is neutral, with one guest, and the sheet free-standing, with no substrate, metal film or field. Energies are static, with no zero-point or thermal terms, and with collinear spin and no spin–orbit coupling.", "search": "The learned potential PET-MAD-S 1.6 proposed the structures: it dropped the atom on up to ten spots of each face (or of one, where they're alike) and put it at 16 random places in the sheet, all within 2.3 Å of the defect's middle, and relaxed 14 ways through, of which 3 had their minima relaxed in DFT. The minima and tops given here were then relaxed in r²SCAN+rVV10, with every atom free and the cell fixed, the tops by a climbing elastic band. The atom was also dropped into the widest channel in r²SCAN+rVV10 itself. The path is the lowest over all those hops, which may be joined through copies by symmetry. Hops that looked far lower than the highest weren't climbed. No path was tried on which the atom stays behind in place of one of the sheet's, so a lower route may exist.", "lab_check": "The barriers are unchecked, as we found no measured one for a metal's passage through a known opening. Against related measurements, mostly on supported sheets or bulk crystals, r²SCAN+rVV10 missed two of our marks. Taking a top under the free atom's energy plus 0.3 eV as passable, it gave 4 of 5 reported outcomes (3 of them inferred with DFT's help), but not the only one that was blocked, Au at bilayer silica. For K on graphene it gave a binding 46% (0.46 eV) stronger, and a height just over 7% lower, than those on graphite, against marks of 25% and 7%. It met our marks on 6 bond lengths in graphene's holes (1.2% off on average; 4 are EXAFS fits of N-doped carbon powders) and on adatoms' sites and magnetism (5 of 6 right, but not Co's site).", "known_errors": "The search can miss a lower path or minimum. A second one, with other random starts and twice the effort, moved 5 of 58 random cases' barriers by over 0.1 eV: one down by 0.4 eV (53%), and four up by 8 to 14%. Another learned potential led DFT to a barrier over 0.1 eV lower in 2 of 27 (by 4 to 5%), and to such a deeper minimum in 1 of 28 (by 7% of its binding). Cells about twice as large moved 10 barriers by 0.05 eV on average (1.5% of their mean, but 45% of the smallest), and their binding energies by up to 7%, though the cases that depend most on the k-mesh weren't among them. In 4 cases VASP, on the same structures, differed by up to 0.02 eV in the barrier (at most 8%) and up to 0.13 eV in the binding energy (29% of that one).", "definitions": "A minimum counts if the guest has pulled none of the sheet's atoms from its place and lies within 3.1 Å of the defect's axis, or else only where no other was found. A landing is the lowest such one that an atom dropped from that side relaxed into, which can lie within the sheet, or at which the proposed paths stopped at over 2.1 Å from the middle on that side, if the way from there has the same top. A barrier is the path's top over that landing, so it leaves out the energy to get away again afterwards. The binding energy is the free atom's and the empty sheet's, less that of the deepest minimum that counts, which needn't lie on the path. A height is over the sheet's middle plane, as that lies about the atom. The solid metal is bcc V.", "empty_sheet": {"cell": "Mo27S52", "unstrained_lattice_constant_A": 3.172, "faces_are_alike": false, "widest_straight_channel_radius_to_the_nuclei_A": 1.65, "cell_moment_muB": {"r²SCAN+rVV10": 0.0, "HSE06+rVV10": 0.0, "rev-vdW-DF2": 0.0, "RPBE": 0.0}, "highest_filled_and_lowest_empty_level_from_the_upper_vacuum_eV": {"r²SCAN+rVV10": [-6.02, -4.98], "HSE06+rVV10": [-6.29, -4.82]}, "about": "This is the lowest form that was found from starts near the plain cut. One whose atoms have hopped to other sites could be lower.", "largest_move_as_the_opening_relaxed_A": 0.29}, "free_atom_moment_muB": {"r²SCAN+rVV10": 5.0, "HSE06+rVV10": 5.0, "rev-vdW-DF2": 5.0, "RPBE": 5.0}, "outcome": "On the way from below the atom meets a trap, out of which it has to climb about 1.5 eV in r²SCAN+rVV10, more than the barrier from that side.", "energies": {"barrier_from_above_eV": {"r²SCAN+rVV10": 2.59, "HSE06+rVV10": 2.81, "rev-vdW-DF2": 2.26, "RPBE": 2.61}, "barrier_from_below_eV": {"r²SCAN+rVV10": 1.27, "HSE06+rVV10": 1.77, "rev-vdW-DF2": 0.51, "RPBE": 0.98}, "binding_energy_eV": {"r²SCAN+rVV10": 4.26, "HSE06+rVV10": 4.03, "rev-vdW-DF2": 4.61, "RPBE": 3.9}, "top_over_the_free_atom_eV": {"r²SCAN+rVV10": -1.68, "HSE06+rVV10": -1.21, "rev-vdW-DF2": -2.34, "RPBE": -1.29}, "deepest_minimum_over_the_solid_metal_eV": {"r²SCAN+rVV10": 0.65}, "top_over_the_solid_metal_eV": {"r²SCAN+rVV10": 3.24}, "deepest_minimum_over_an_adatom_on_the_perfect_sheet_eV": {"r²SCAN+rVV10": -1.83, "HSE06+rVV10": -2.02, "rev-vdW-DF2": -1.95, "RPBE": -1.88}, "top_over_an_adatom_on_the_perfect_sheet_eV": {"r²SCAN+rVV10": 0.76, "HSE06+rVV10": 0.79, "rev-vdW-DF2": 0.31, "RPBE": 0.73}}, "agreement": {"barrier_from_above": "The 4 functionals span 0.55 eV (21% of r²SCAN+rVV10's value), and agree on the sign.", "binding_energy": "The 4 functionals span 0.71 eV (17% of r²SCAN+rVV10's value), and agree on the sign.", "top_over_the_free_atom": "The 4 functionals span 1.13 eV (67% of r²SCAN+rVV10's value), and agree on the sign."}, "rates": {"about": "log₁₀ of the passages a second of an atom at the upper landing, by Arrhenius's law with an assumed, and not calculated, attempt frequency of 10¹³ per second. It leaves out getting away on the far side, and the atom's leaving by easier ways.", "at_100_C": {"r²SCAN+rVV10": -22.0, "HSE06+rVV10": -25.0, "rev-vdW-DF2": -17.5, "RPBE": -22.3, "spread_in_decades": 7.4}, "at_400_C": {"r²SCAN+rVV10": -6.4, "HSE06+rVV10": -8.0, "rev-vdW-DF2": -3.9, "RPBE": -6.5, "spread_in_decades": 4.1}}, "landing_from_above": {"height_A": 1.88, "nearest_neighbours_A": {"Mo": [2.49, 2.6, 2.77], "S": [2.6, 2.65]}, "guest_hirshfeld_moment_muB": 1.56, "guest_bader_charge_e": 0.93, "largest_move_of_a_sheet_atom_A": 0.2, "cell_moment_muB": {"r²SCAN+rVV10": 1.0, "HSE06+rVV10": 1.0, "rev-vdW-DF2": 1.0, "RPBE": 1.0}, "highest_filled_and_lowest_empty_level_from_the_upper_vacuum_eV": {"r²SCAN+rVV10": [-5.57, -4.68], "HSE06+rVV10": [-5.9, -4.54]}}, "landing_from_below": {"height_A": -3.01, "nearest_neighbours_A": {"S": [2.34, 2.35, 2.35], "Mo": [3.01]}, "guest_hirshfeld_moment_muB": 2.92, "guest_bader_charge_e": 1.17, "largest_move_of_a_sheet_atom_A": 0.1, "cell_moment_muB": {"r²SCAN+rVV10": 5.0, "HSE06+rVV10": 5.0, "rev-vdW-DF2": 5.0, "RPBE": 5.0}, "highest_filled_and_lowest_empty_level_from_the_upper_vacuum_eV": {"r²SCAN+rVV10": [-5.38, -4.95], "HSE06+rVV10": [-5.74, -4.76]}}, "top_of_the_path": {"height_A": 0.56, "nearest_neighbours_A": {"Mo": [2.15, 2.35, 2.68, 2.97], "S": [2.36, 2.41, 2.49]}, "guest_hirshfeld_moment_muB": 0.07, "guest_bader_charge_e": 0.89, "sheet_bonds_opened": ["Mo–S from 2.35 to 3.03 Å"], "largest_move_of_a_sheet_atom_A": 0.85, "cell_moment_muB": {"r²SCAN+rVV10": 1.0, "HSE06+rVV10": 1.0, "rev-vdW-DF2": 1.0, "RPBE": 1.0}, "highest_filled_and_lowest_empty_level_from_the_upper_vacuum_eV": {"r²SCAN+rVV10": [-5.68, -5.33], "HSE06+rVV10": [-6.0, -5.24]}, "energy_of_bending_the_sheet_alone_eV": 3.27}, "path": {"about": "From above to below, in r²SCAN+rVV10, without the finer mesh. Energies count from the landing from above, and the images' include the smearing's entropy.", "steps": [{"minimum_eV": 0.0, "height_A": 1.88, "nearest_neighbours_A": {"Mo": [2.49, 2.6, 2.77], "S": [2.6, 2.65]}}, {"hop": "climbed", "top_eV": 2.58, "images_height_A": [1.88, 1.89, 1.54, 0.99, 0.56, 0.26, 0.13, -0.29, -0.58], "images_eV": [0.0, 0.07, 0.68, 1.65, 2.58, 2.47, 2.42, 1.6, 1.08], "images_cell_moment_muB": [1.0, 1.0, 1.0, 1.0, 1.0, 1.0, 1.0, 1.0, 1.0]}, {"minimum_eV": 1.08, "height_A": -0.58, "nearest_neighbours_A": {"S": [2.24, 2.24, 2.37, 2.38], "Mo": [2.32, 2.76, 2.81, 3.09, 3.21]}}, {"hop": "climbed", "top_eV": 2.18, "images_height_A": [-0.58, -0.81, -1.27, -1.6, -1.98, -2.65, -3.01], "images_eV": [1.08, 1.33, 1.53, 1.86, 2.18, 1.64, 1.3], "images_cell_moment_muB": [1.0, 1.0, 1.0, 1.0, 1.0, 3.0, 5.0]}, {"minimum_eV": 1.3, "height_A": -3.01, "nearest_neighbours_A": {"S": [2.34, 2.35, 2.35], "Mo": [3.01]}}], "crosses_this_far_from_the_axis_A": 1.5, "higher_paths_tops_eV": [2.75, 3.34]}, "structures": {"about": "Cartesian positions in Å, from r²SCAN+rVV10, of the guest and of 24 of the sheet's atoms about its way.", "cell": [[14.276, 8.242, 0.0], [-14.276, 8.242, 0.0], [0.0, 0.0, 17.0]], "empty": ["Mo 3.93 -3.19 -0.04", "Mo 2.29 -0.49 -0.14", "S 3.82 -1.36 1.50", "S 3.97 -1.36 -1.61", "S -3.85 1.38 1.53", "S -3.96 1.39 -1.58", "Mo -0.72 -0.41 -0.17", "S 0.77 -1.40 -1.71", "Mo -2.32 2.27 -0.09", "S -0.82 1.36 -1.71", "Mo 0.72 2.22 -0.14", "S 2.13 1.23 1.49", "S 2.38 1.37 -1.64", "S 0.73 3.99 1.50", "Mo -2.32 -3.16 -0.01", "S -0.73 -4.03 1.53", "S -0.78 -4.13 -1.58", "Mo 0.80 -3.15 -0.09", "S 2.34 -4.04 1.52", "S 2.36 -4.14 -1.60", "S -3.90 -4.07 1.58", "Mo -3.89 -0.43 -0.01", "S -2.17 -1.25 1.49", "S -2.34 -1.35 -1.62"], "landing_from_above": ["V 0.59 -1.05 1.64", "Mo 3.96 -3.22 -0.05", "Mo 2.29 -0.47 -0.23", "S 3.78 -1.38 1.46", "S 4.01 -1.40 -1.64", "S -3.81 1.39 1.51", "S -3.98 1.38 -1.60", "Mo -0.74 -0.40 -0.36", "S 0.80 -1.41 -1.84", "Mo -2.32 2.28 -0.15", "S -0.81 1.46 -1.82", "Mo 0.70 2.23 -0.16", "S 2.00 1.14 1.53", "S 2.37 1.44 -1.66", "S 0.72 3.99 1.49", "Mo -2.33 -3.16 -0.02", "S -0.71 -3.99 1.53", "S -0.82 -4.14 -1.60", "Mo 0.81 -3.14 -0.15", "S 2.34 -4.03 1.49", "S 2.41 -4.16 -1.62", "S -3.89 -4.07 1.60", "Mo -3.87 -0.43 -0.02", "S -2.04 -1.23 1.47", "S -2.43 -1.41 -1.69"], "landing_from_below": ["V -0.81 -0.47 -3.11", "Mo 3.93 -3.19 -0.04", "Mo 2.31 -0.42 -0.18", "S 3.81 -1.35 1.47", "S 4.00 -1.37 -1.62", "S -3.87 1.40 1.53", "S -4.02 1.38 -1.60", "Mo -0.65 -0.38 -0.10", "S 0.81 -1.41 -1.69", "Mo -2.39 2.28 -0.13", "S -0.82 1.41 -1.69", "Mo 0.80 2.21 -0.18", "S 2.16 1.25 1.50", "S 2.44 1.41 -1.69", "S 0.74 3.97 1.47", "Mo -2.31 -3.19 -0.01", "S -0.73 -4.05 1.53", "S -0.81 -4.17 -1.60", "Mo 0.78 -3.21 -0.13", "S 2.32 -4.04 1.51", "S 2.39 -4.17 -1.61", "S -3.90 -4.08 1.59", "Mo -3.92 -0.41 -0.01", "S -2.16 -1.25 1.49", "S -2.35 -1.36 -1.58"], "top_of_the_path": ["V -0.30 -1.70 0.62", "Mo 3.99 -3.26 -0.08", "Mo 2.33 -0.51 -0.08", "S 3.85 -1.43 1.51", "S 3.96 -1.38 -1.60", "S -3.86 1.46 1.52", "S -4.02 1.37 -1.61", "Mo -1.09 0.25 0.21", "S 0.74 -1.48 -1.48", "Mo -2.41 2.42 -0.18", "S -0.82 1.52 -1.75", "Mo 0.74 2.32 -0.16", "S 2.17 1.28 1.49", "S 2.37 1.35 -1.62", "S 0.72 4.05 1.48", "Mo -2.43 -3.23 0.10", "S -0.63 -3.99 1.56", "S -0.85 -4.17 -1.56", "Mo 1.02 -3.45 -0.22", "S 2.47 -4.20 1.48", "S 2.57 -4.29 -1.76", "S -3.97 -4.14 1.66", "Mo -3.98 -0.43 0.06", "S -2.37 -1.26 1.77", "S -2.27 -1.29 -1.31"]}, "run_times": ["relaxation with r²SCAN+rVV10 in our DFT code (3 atoms): 6 s on 8 vCPUs (AMD EPYC).", "starting structures, relaxed by the learned potential PET-MAD-S 1.6 (79 atoms): 52 s on 4 vCPUs (AMD EPYC).", "r²SCAN+rVV10 relaxations in our DFT code, with searches for lower electronic states, 27 runs (79 to 80 atoms): 93 to 1,449 s each on 16 vCPUs (AMD EPYC, AMD EPYC 9755, Intel Xeon).", "a search for resting places and paths, by the learned potential PET-MAD-S 1.6 (80 atoms): 1,430 s on 8 vCPUs (Intel Xeon).", "r²SCAN+rVV10 climbing elastic band in our DFT code, with a search for lower electronic states at its top, 7 runs (80 atoms): 886 to 4,148 s each on 16 vCPUs (AMD EPYC, AMD EPYC 9755, Intel Xeon).", "single points in our DFT code, with searches for lower electronic states, by r²SCAN+rVV10, rev-vdW-DF2, RPBE, 5 runs (1 to 80 atoms): 73 to 1,365 s each on 16 vCPUs (AMD EPYC, Intel Xeon).", "HSE06+rVV10 single point in our DFT code, started from r²SCAN+rVV10's, with searches for lower electronic states, 3 runs (80 atoms): 1,867 to 4,034 s each on 16 vCPUs (AMD EPYC, Intel Xeon).", "single points in our DFT code, with searches for lower electronic states, by r²SCAN+rVV10 (79 atoms): 585 s on 16 vCPUs (AMD EPYC).", "HSE06+rVV10 single point in our DFT code, started from r²SCAN+rVV10's, with searches for lower electronic states, 2 runs (1 to 79 atoms): 24 to 31 s each on one H200.", "r²SCAN+rVV10 relaxation of the solid metal in our DFT code (1 atoms): 11 s on 8 vCPUs (AMD EPYC)."]}